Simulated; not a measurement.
{"formula": "Cr2Pd4Au3", "space_group": "C2/m", "property": "Bader charges", "method": {"name": "r²SCAN, with Bader's analysis of the density", "program": "our DFT code", "known_error": "In our tests on over 100 crystals, our DFT code's and VASP's mean charges of an element differed by 0.01 e in the median, and by about 0.3 e at most, in perchlorates, where our DFT code's match a calculation with all the electrons."}, "notes": ["Sites are numbered by element in the order of the structure's list, and are given only where an element's atoms differ by 0.05 e or more.", "A Bader charge is not an oxidation state: in a salt it's usually smaller, and in an alloy it also counts how the atoms share the space.", "Our own script averages the atoms' charges, and gives any maximum of the density on a bond between two like atoms of a non-metal or metalloid to those atoms.", "Electrons between the atoms, as in an electride, count as an atom's unless the density has a maximum there.", "The values leave out spin–orbit coupling.", "The remaining notes are on the crystal's structure and ground state.", "r²SCAN puts the magnetic metals Cr, Fe and Co too low in energy beside many of their compounds, so one that has been made can seem unstable, most of all where that element is among its competing phases.", "A non-collinear magnetic order, of which none was calculated, may be lower.", "r²SCAN can give a metal moments that are too large, or that the real one lacks, and can choose the wrong order."], "structure": {"cell": {"a": 8.855, "b": 3.981, "c": 8.43, "beta": 107.72}, "sites": [["Cr", "4i", 0.3327, 0, 0.7813], ["Pd", "4i", -0.0005, 0, 0.6708], ["Pd", "4i", 0.3325, 0, 0.1101], ["Au", "2a", 0, 0, 0], ["Au", "4i", 0.3331, 0, 0.4423]], "relaxed_in": "r²SCAN", "starting_structure": "a calculated one from the Alexandria database"}, "values": {"mean_charges_e": {"Cr": 1.04, "Pd": -0.23, "Au": -0.39}, "charges_of_unlike_sites_e": {"Pd1": -0.18, "Pd2": -0.28, "Au1": -0.48, "Au2": -0.34}, "mean_basin_volumes_Å3": {"Cr": 10.9, "Pd": 16.2, "Au": 18.3}}, "ground_state": {"method": "r²SCAN", "program": "our DFT code", "energy_above_hull_meV_per_atom": 2, "magnetic_order": "antiferromagnetic"}, "run_times": {"this_property": ["Our DFT code, r²SCAN single point with Bader charges (36 atoms, 160 k-points, spin-polarised): 3.6 min on 16 vCPUs (AMD EPYC)."]}}